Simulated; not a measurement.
{"formula": "YIrGa6", "space_group": "P4/mmm", "property": "Mössbauer parameters", "of": {"nucleus": "193Ir"}, "method": {"name": "r²SCAN", "program": "dft", "known_error": "These runs use's own PAW data, which differ from the ground state's."}, "notes": ["Spin–orbit coupling is left out, which can move the gradients at and beside Ir. In our tests it moved some heavy elements' by next to nothing, and Bi's in Bi₂Se₃ by over half.", "The line was fitted to shifts from −2.26 to +0.26 mm/s, so one outside that range may be further off."], "structure": {"cell": {"a": 4.186, "c": 8.303}, "sites": [["Y", "1a", 0, 0, 0], ["Ir", "1b", 0, 0, 0.5], ["Ga", "2h", 0.5, 0.5, 0.1437], ["Ga", "4i", 0, 0.5, 0.3292]], "relaxed_in": "r²SCAN", "starting_structure": "a calculated one from the Alexandria database"}, "values": {"sites": {"Ir": {"isomer_shift_mm_per_s": 0.31, "quadrupole_splitting_mm_per_s": 0.83, "Vzz_1e21_V_per_m2": 5.38, "asymmetry": 0, "Vzz_axis": "along c"}}}, "ground_state": {"method": "r²SCAN", "program": "dft", "energy_above_hull_meV_per_atom": 60, "magnetic_order": "none"}, "notes_on_the_results": {"notes": ["The parameters are for atoms at rest. Velocities are for the γ ray of 73 keV. The splitting has the sign of eQVzz, for the ground level's tabulated quadrupole moment Q of +751 mb (Stone, IAEA, INDC(NDS)-0833, 2021).", "At Ir, a coarser mesh of k-points changes the quadrupole splitting by 0.05 mm/s.", "By Löwdin's projections in the DFT code, Ir's d orbitals hold 8.21 electrons, and dxy + dx²−y² − (dxz + dyz)/2 − dz² is +0.03, with z along the axis of Vzz. These counts move charge from anions to cations, so they compare only between sites with like neighbours, and to about 0.03 electron. A positive imbalance makes Vzz more positive, but uneven p orbitals, which aren't counted, often outweigh it.", "The isomer shift is against Ir metal, from the density at the nucleus by a straight line that is fitted to the measured shifts of 7 sites. So few sites make the known error itself unsure, and five of them are complex ions, which we calculated in salts of our own choice."]}, "run_times": {"this_property": ["r²SCAN single point with electric field gradients (8 atoms, 2,700 k-points): 64 s on 4 vCPUs (Intel Xeon).", "r²SCAN single point with electric field gradients on a coarser k-mesh as a check (8 atoms, 1,210 k-points): 43 s on 4 vCPUs (Intel Xeon).", "r²SCAN single point (8 atoms, 576 k-points): 18 s on 4 vCPUs (AMD EPYC).", "Together these used 8.3 vCPU-minutes."]}}